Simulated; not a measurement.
{"material": "Ge/Si₀.₉₃₇₅Ge₀.₀₆₂₅ on Ge(001)", "family": "junctions of silicon, germanium and tin", "design": {"substrate": "Ge", "face": "001", "first": "Ge", "second": "Si0.9375Ge0.0625"}, "junction": "Ge/Si₀.₉₃₇₅Ge₀.₀₆₂₅ on Ge(001)", "substrate": "Ge", "face": "001", "method": "VASP. Each layer is strained to the substrate's lattice and relaxed in r²SCAN+rVV10. Its band edges are HSE06's, plus the shift that spin–orbit coupling gives the valence edge in r²SCAN. A superlattice of the two, relaxed in r²SCAN, lines them up. An alloy's conduction edge is the centre of its lowest unfolded valley. Its valence edge comes from the centre of its cell's three top levels, split again by the standard three-band formula, with its parents' calculated splitting under this strain and the cell's own strength of spin–orbit coupling.", "check_against_measurements": {"summary": "Against 19 measured junctions on (001), the barrier for holes missed by 0.10 eV on average, which passed narrowly. Most were measured by only one laboratory each, 17 have pure silicon as one side, and only three differ in tin, by up to 10%. The four barriers for electrons all join silicon to alloys with at most 35% germanium, so those in germanium-rich or tin alloys are unchecked, as are junctions of germanium with its tin alloys, the (110) face and the gaps.", "properties": {"barrier for holes": {"bar": "met", "least_change_taken_as_resolved": "0.2 eV"}, "barrier for electrons": {"bar": "missed, with only four measured junctions against the six needed, though those were 0.05 eV off on average", "least_change_taken_as_resolved": "0.2 eV"}}}, "limits": "The atoms are at rest and the interfaces abrupt. Each layer is taken as coherent and uniform, whether or not it could be grown so. This method's gaps are mostly too small, by up to about 0.3 eV in cubic III–V compounds, 0.5 in cubic II–VI ones and 0.9 in ZnO, so it can close a narrow gap that is really open. Against the centre of the top levels in cells of 256 atoms, in r²SCAN without spin–orbit coupling, an alloy's valence edge was mostly within 0.04 eV, but up to 0.12 too low in alloys of very unlike anions, whose highest, partly localised level lay up to 0.18 above it. The small cell also mixes the valleys, so the conduction edge can lie 0.3 eV above the cell's lowest level, and is then uncertain by about 0.1.", "definition": "A barrier is the step in energy that a carrier meets in passing from the first layer into the second, as the mean of the superlattice's two interfaces. For electrons it is the second layer's conduction edge less the first's, and for holes the first layer's valence edge less the second's.", "barriers_eV": {"HSE06": {"electrons": -0.726, "holes": 0.385}, "HSE06 with spin–orbit coupling": {"electrons": -0.726, "holes": 0.479}}, "alignment_as_calculated": "of type III (a broken gap), with electrons in the second layer and holes in the first, whose edges overlap by 0.01 eV (within the method's error of touching)", "first_layer": {"material": "Ge", "cell": "four atoms", "unstrained_a_by_Vegards_law_A": 5.65, "mean_strain_in_plane_percent": 0.0, "strain_along_growth_axis_percent": 0.0, "mean_tensile_stress_in_plane_GPa": -0.0, "mean_bond_lengths_A": {"Ge–Ge": 2.447}, "band_gap_eV": {"HSE06": 0.812, "HSE06 with spin–orbit coupling": 0.716}, "HSE06_valleys_above_conduction_edge_eV": {"L": [-0.0, -0.0, 0.0, 0.0], "Γ": [0.09], "Δ": [0.24, 0.24, 0.24], "X": [0.44, 0.44, 0.44]}, "r2SCAN_splitting_of_top_two_valence_bands_eV": 0.0, "structure_before_relaxing": {"cell_A": [[3.995, 0.0, 0.0], [0.0, 3.995, 0.0], [0.0, 0.0, 5.65]], "symbols": ["Ge", "Ge", "Ge", "Ge"], "positions_A": [[0.0, 0.0, 0.706], [1.998, 0.0, 2.119], [1.998, 1.998, 3.531], [0.0, 1.998, 4.944]]}, "structure_after_relaxing": {"cell_A": [[3.995, 0.0, 0.0], [0.0, 3.995, 0.0], [0.0, 0.0, 5.65]], "symbols": ["Ge", "Ge", "Ge", "Ge"], "positions_A": [[0.0, 0.0, 0.706], [1.998, 0.0, 2.119], [1.998, 1.998, 3.531], [0.0, 1.998, 4.944]]}}, "second_layer": {"material": "Si0.9375Ge0.0625", "cell": "one special quasirandom structure of 32 atoms", "unstrained_a_by_Vegards_law_A": 5.445, "mean_strain_in_plane_percent": 3.76, "strain_along_growth_axis_percent": -2.94, "mean_tensile_stress_in_plane_GPa": 6.2, "mean_bond_lengths_A": {"Si–Ge": 2.425, "Si–Si": 2.391}, "band_gap_eV": {"HSE06": 0.47, "HSE06 with spin–orbit coupling": 0.468}, "HSE06_valleys_above_conduction_edge_eV": {"Δ": [0.62, 0.61, 0.0], "X": [0.72, 0.72, 0.19], "L": [1.04, 1.04, 1.04, 1.04], "Γ": [2.32]}, "splitting_of_top_two_valence_bands_from_its_parents_under_this_strain_eV": 0.454, "small_cells_own_highest_level_above_the_valence_edge_eV": -0.012, "structure_before_relaxing": {"cell_A": [[7.99, 0.0, 0.0], [0.0, 7.99, 0.0], [0.0, 0.0, 10.518]], "symbols": ["Si", "Si", "Si", "Si", "Si", "Si", "Si", "Si", "Si", "Si", "Si", "Si", "Si", "Si", "Si", "Si", "Si", "Si", "Si", "Si", "Si", "Ge", "Si", "Si", "Si", "Si", "Si", "Si", "Si", "Si", "Si", "Ge"], "positions_A": [[0.0, 0.0, 0.657], [1.998, 0.0, 1.972], [1.998, 1.998, 3.287], [0.0, 1.998, 4.602], [0.0, 0.0, 5.916], [1.998, 0.0, 7.231], [1.998, 1.998, 8.546], [0.0, 1.998, 9.861], [0.0, 3.995, 0.657], [1.998, 3.995, 1.972], [1.998, 5.993, 3.287], [0.0, 5.993, 4.602], [0.0, 3.995, 5.916], [1.998, 3.995, 7.231], [1.998, 5.993, 8.546], [0.0, 5.993, 9.861], [3.995, 0.0, 0.657], [5.993, 0.0, 1.972], [5.993, 1.998, 3.287], [3.995, 1.998, 4.602], [3.995, 0.0, 5.916], [5.993, 0.0, 7.231], [5.993, 1.998, 8.546], [3.995, 1.998, 9.861], [3.995, 3.995, 0.657], [5.993, 3.995, 1.972], [5.993, 5.993, 3.287], [3.995, 5.993, 4.602], [3.995, 3.995, 5.916], [5.993, 3.995, 7.231], [5.993, 5.993, 8.546], [3.995, 5.993, 9.861]]}, "structure_after_relaxing": {"cell_A": [[7.99, 0.0, 0.0], [0.0, 7.99, 0.0], [0.0, 0.0, 10.57]], "symbols": ["Si", "Si", "Si", "Si", "Si", "Si", "Si", "Si", "Si", "Si", "Si", "Si", "Si", "Si", "Si", "Si", "Si", "Si", "Si", "Si", "Si", "Ge", "Si", "Si", "Si", "Si", "Si", "Si", "Si", "Si", "Si", "Ge"], "positions_A": [[-0.0, 0.001, 0.66], [1.994, 0.004, 1.986], [1.994, 2.001, 3.303], [0.004, 2.001, 4.619], [0.025, 0.003, 5.92], [1.993, 0.003, 7.26], [1.997, 1.998, 8.588], [0.003, 2.002, 9.914], [0.003, 3.994, 0.666], [1.995, 3.991, 1.987], [1.998, 5.989, 3.297], [0.004, 5.99, 4.618], [0.001, 3.992, 5.94], [1.993, 3.992, 7.261], [1.972, 5.992, 8.567], [0.003, 5.988, 9.913], [3.995, 0.025, 0.68], [5.996, 0.004, 1.987], [5.996, 1.997, 3.309], [3.991, 2.001, 4.62], [3.97, -0.0, 5.926], [5.997, 0.004, 7.262], [5.993, 2.023, 8.609], [3.992, 2.002, 9.915], [3.992, 3.97, 0.686], [5.996, 3.991, 1.988], [5.992, 5.993, 3.303], [3.991, 5.99, 4.619], [3.994, 3.996, 5.946], [5.997, 3.992, 7.263], [6.018, 5.968, 8.588], [3.992, 5.988, 9.914]]}}, "superlattice_before_relaxing": {"cell_A": [[7.99, 0.0, 0.0], [0.0, 7.99, 0.0], [0.0, 0.0, 32.804]], "symbols": ["Ge", "Ge", "Ge", "Ge", "Ge", "Ge", "Ge", "Ge", "Ge", "Ge", "Ge", "Ge", "Ge", "Ge", "Ge", "Ge", "Ge", "Ge", "Ge", "Ge", "Ge", "Ge", "Ge", "Ge", "Ge", "Ge", "Ge", "Ge", "Ge", "Ge", "Ge", "Ge", "Ge", "Ge", "Ge", "Ge", "Ge", "Ge", "Ge", "Ge", "Ge", "Ge", "Ge", "Ge", "Ge", "Ge", "Ge", "Ge", "Si", "Si", "Si", "Si", "Si", "Si", "Si", "Si", "Si", "Si", "Si", "Si", "Si", "Si", "Si", "Si", "Si", "Si", "Si", "Si", "Si", "Ge", "Si", "Si", "Si", "Si", "Si", "Si", "Si", "Si", "Si", "Ge", "Si", "Si", "Si", "Si", "Si", "Si", "Si", "Si", "Si", "Si", "Si", "Si", "Si", "Si", "Si", "Si"], "positions_A": [[7.99, 7.99, 0.706], [1.998, 7.99, 2.119], [1.998, 1.998, 3.531], [7.99, 1.998, 4.944], [7.99, 7.99, 6.356], [1.998, 7.99, 7.769], [1.998, 1.998, 9.181], [7.99, 1.998, 10.594], [7.99, 7.99, 12.006], [1.998, 7.99, 13.419], [1.998, 1.998, 14.831], [7.99, 1.998, 16.244], [7.99, 3.995, 0.706], [1.998, 3.995, 2.119], [1.998, 5.993, 3.531], [7.99, 5.993, 4.944], [7.99, 3.995, 6.356], [1.998, 3.995, 7.769], [1.998, 5.993, 9.181], [7.99, 5.993, 10.594], [7.99, 3.995, 12.006], [1.998, 3.995, 13.419], [1.998, 5.993, 14.831], [7.99, 5.993, 16.244], [3.995, 7.99, 0.706], [5.993, 7.99, 2.119], [5.993, 1.998, 3.531], [3.995, 1.998, 4.944], [3.995, 7.99, 6.356], [5.993, 7.99, 7.769], [5.993, 1.998, 9.181], [3.995, 1.998, 10.594], [3.995, 7.99, 12.006], [5.993, 7.99, 13.419], [5.993, 1.998, 14.831], [3.995, 1.998, 16.244], [3.995, 3.995, 0.706], [5.993, 3.995, 2.119], [5.993, 5.993, 3.531], [3.995, 5.993, 4.944], [3.995, 3.995, 6.356], [5.993, 3.995, 7.769], [5.993, 5.993, 9.181], [3.995, 5.993, 10.594], [3.995, 3.995, 12.006], [5.993, 3.995, 13.419], [5.993, 5.993, 14.831], [3.995, 5.993, 16.244], [7.99, 0.001, 17.61], [1.994, 0.004, 18.936], [1.994, 2.001, 20.253], [0.004, 2.001, 21.569], [0.025, 0.003, 22.87], [1.993, 0.003, 24.21], [1.997, 1.998, 25.538], [0.003, 2.002, 26.864], [0.003, 3.994, 17.616], [1.995, 3.991, 18.937], [1.998, 5.989, 20.247], [0.004, 5.99, 21.568], [0.001, 3.992, 22.89], [1.993, 3.992, 24.211], [1.972, 5.992, 25.517], [0.003, 5.988, 26.863], [3.995, 0.025, 17.63], [5.996, 0.004, 18.937], [5.996, 1.997, 20.259], [3.991, 2.001, 21.57], [3.97, 7.99, 22.876], [5.997, 0.004, 24.212], [5.993, 2.023, 25.559], [3.992, 2.002, 26.865], [3.992, 3.97, 17.636], [5.996, 3.991, 18.938], [5.992, 5.993, 20.253], [3.991, 5.99, 21.569], [3.994, 3.996, 22.896], [5.997, 3.992, 24.213], [6.018, 5.968, 25.538], [3.992, 5.988, 26.864], [7.99, 0.001, 28.179], [1.994, 0.004, 29.505], [1.994, 2.001, 30.823], [0.004, 2.001, 32.139], [0.003, 3.994, 28.185], [1.995, 3.991, 29.506], [1.998, 5.989, 30.816], [0.004, 5.99, 32.138], [3.995, 0.025, 28.2], [5.996, 0.004, 29.506], [5.996, 1.997, 30.829], [3.991, 2.001, 32.14], [3.992, 3.97, 28.206], [5.996, 3.991, 29.508], [5.992, 5.993, 30.823], [3.991, 5.99, 32.139]]}, "superlattice_after_relaxing": {"cell_A": [[7.99, 0.0, 0.0], [0.0, 7.99, 0.0], [0.0, 0.0, 32.804]], "symbols": ["Ge", "Ge", "Ge", "Ge", "Ge", "Ge", "Ge", "Ge", "Ge", "Ge", "Ge", "Ge", "Ge", "Ge", "Ge", "Ge", "Ge", "Ge", "Ge", "Ge", "Ge", "Ge", "Ge", "Ge", "Ge", "Ge", "Ge", "Ge", "Ge", "Ge", "Ge", "Ge", "Ge", "Ge", "Ge", "Ge", "Ge", "Ge", "Ge", "Ge", "Ge", "Ge", "Ge", "Ge", "Ge", "Ge", "Ge", "Ge", "Si", "Si", "Si", "Si", "Si", "Si", "Si", "Si", "Si", "Si", "Si", "Si", "Si", "Si", "Si", "Si", "Si", "Si", "Si", "Si", "Si", "Ge", "Si", "Si", "Si", "Si", "Si", "Si", "Si", "Si", "Si", "Ge", "Si", "Si", "Si", "Si", "Si", "Si", "Si", "Si", "Si", "Si", "Si", "Si", "Si", "Si", "Si", "Si"], "positions_A": [[7.99, 7.988, 0.688], [1.998, 7.989, 2.106], [1.998, 1.998, 3.52], [7.99, 1.998, 4.935], [7.99, 7.99, 6.351], [1.998, 7.99, 7.768], [1.998, 1.998, 9.184], [7.99, 1.998, 10.599], [7.991, 7.991, 12.015], [1.998, 7.99, 13.432], [1.997, 1.997, 14.848], [7.989, 1.997, 16.269], [7.99, 3.997, 0.686], [1.998, 3.996, 2.106], [1.998, 5.993, 3.521], [7.99, 5.993, 4.936], [7.99, 3.995, 6.352], [1.998, 3.995, 7.768], [1.997, 5.993, 9.184], [7.99, 5.993, 10.6], [7.99, 3.995, 12.015], [1.998, 3.996, 13.432], [1.998, 5.993, 14.849], [7.989, 5.994, 16.269], [3.995, 7.99, 0.684], [5.992, 7.989, 2.106], [5.992, 1.998, 3.52], [3.995, 1.998, 4.936], [3.995, 7.99, 6.352], [5.993, 7.99, 7.768], [5.993, 1.998, 9.184], [3.995, 1.998, 10.599], [3.995, 7.99, 12.015], [5.993, 7.99, 13.431], [5.993, 1.997, 14.847], [3.996, 1.997, 16.269], [3.995, 3.996, 0.683], [5.992, 3.996, 2.105], [5.992, 5.993, 3.521], [3.995, 5.993, 4.937], [3.995, 3.995, 6.352], [5.993, 3.995, 7.768], [5.993, 5.993, 9.184], [3.995, 5.993, 10.6], [3.995, 3.995, 12.015], [5.993, 3.996, 13.431], [5.992, 5.993, 14.848], [3.996, 5.994, 16.268], [7.99, -0.0, 17.631], [1.999, 0.0, 18.938], [1.998, 2.003, 20.247], [0.005, 2.001, 21.563], [0.026, 0.005, 22.867], [1.993, 0.004, 24.209], [1.997, 1.999, 25.536], [0.004, 2.002, 26.863], [-0.002, 3.995, 17.628], [1.999, 3.995, 18.928], [1.999, 5.987, 20.248], [0.005, 5.989, 21.568], [0.001, 3.99, 22.888], [1.993, 3.992, 24.21], [1.972, 5.992, 25.515], [0.004, 5.988, 26.862], [3.996, 0.002, 17.63], [5.991, 0.0, 18.94], [5.993, 1.997, 20.256], [3.991, 2.001, 21.57], [3.97, 7.99, 22.875], [5.998, 0.004, 24.211], [5.994, 2.024, 25.558], [3.991, 2.002, 26.864], [3.997, 3.993, 17.627], [5.991, 3.995, 18.94], [5.992, 5.993, 20.257], [3.991, 5.989, 21.571], [3.994, 3.995, 22.897], [5.997, 3.992, 24.211], [6.018, 5.967, 25.537], [3.991, 5.988, 26.863], [7.99, 0.001, 28.176], [1.994, 0.005, 29.502], [1.992, 1.996, 30.828], [-0.001, 1.997, 32.137], [0.006, 3.994, 28.185], [1.994, 3.99, 29.513], [1.998, 5.995, 30.818], [-0.001, 5.993, 32.126], [3.995, 0.026, 28.198], [5.997, 0.005, 29.502], [5.998, 1.997, 30.824], [3.996, 1.997, 32.128], [3.99, 3.969, 28.207], [5.997, 3.99, 29.504], [5.993, 5.993, 30.815], [3.996, 5.993, 32.126]]}, "run_times": ["r²SCAN+rVV10 relaxation of a strained layer in VASP, 2 runs (4 to 32 atoms): 76 to 729 s each on 16 vCPUs (Intel Xeon).", "r²SCAN and HSE06 levels of a strained layer in VASP, 2 runs (4 to 32 atoms): 237 to 358 s each on 16 vCPUs (Intel Xeon).", "r²SCAN levels of a strained layer, without and with spin–orbit coupling, in VASP, 2 runs (4 to 32 atoms): 44 to 294 s each on 16 vCPUs (AMD EPYC).", "r²SCAN relaxation of the superlattice in VASP (96 atoms): 6,657 s on 60 vCPUs (Intel Xeon)."]}